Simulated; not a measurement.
{"formula": "Tl2ZnSiSe4", "space_group": "I-42m", "property": "relaxed structure and formation energy", "method": {"name": "r²SCAN+rVV10", "program": "our DFT code"}, "notes": ["A learned potential took the relaxation's first steps, and DFT finished it. No distortion of lower symmetry was looked for, except any that an order of spins or orbitals brings, so the crystal may be unstable against one.", "The values with spin–orbit coupling rest on a further run, with no atom moved. All the others leave it out. In our tests on six compounds, our DFT code and VASP differed by 0.01 eV per atom on average in the coupling's effect on the formation energy.", "The hull is built from a list of measured and predicted phases of these elements, in the same method. Most of those were relaxed by a learned potential and then loosely by DFT, which in a few left the potential's cell as it was.", "Without spin–orbit coupling, which lowers free atoms of Tl, Pb, Bi and Po, the cohesive energy is too high.", "Our list of phases has no other structure of this formula, so none was compared.", "Without spin–orbit coupling, a narrow gap in r²SCAN+rVV10 of a compound of Sb, Te, Hg or Tl can be too wide as well as too narrow.", "With spin–orbit coupling a gap in r²SCAN+rVV10 is usually too narrow, so it needn't be nearer the real one than the gap without."], "structure": {"cell": {"a": 8.006, "c": 6.359}, "sites": [["Tl", "4c", 0, 0.5, 0], ["Zn", "2a", 0, 0, 0], ["Si", "2b", 0, 0, 0.5], ["Se", "8i", 0.1578, 0.1578, 0.2727]], "relaxed_in": "r²SCAN+rVV10", "before_relaxation": {"source": "a calculated one, made by putting other elements into a structure from the Materials Project or the Crystallography Open Database and relaxing it with the learned potential PET-OMat", "space_group": "I-42m", "cell": {"a": 8.198, "c": 6.481}, "sites": [["Tl", "4c", 0, 0.5, 0], ["Zn", "2a", 0, 0, 0], ["Si", "2b", 0, 0, 0.5], ["Se", "8i", 0.1551, 0.1551, 0.2739]]}}, "values": {"formation_energy_eV_per_atom": -0.612, "energy_above_hull_meV_per_atom": 6, "cohesive_energy_eV_per_atom": 3.36, "band_gap_eV": 0.78, "gap_is_direct": false, "least_direct_gap_eV": 0.82, "density_g_per_cm3": 6.67, "volume_Å3_per_atom": 25.47, "magnetic_order": "none", "formation_energy_with_spin_orbit_eV_per_atom": -0.575, "band_gap_with_spin_orbit_eV": 0.57, "least_direct_gap_with_spin_orbit_eV": 0.62, "dimensions_of_bonding": 3, "is_polar": false, "nearest_neighbours_Å": {"Si–Se": 2.3, "Zn–Se": 2.49, "Tl–Tl": 3.18}, "neighbours": {"Tl": "2 Tl at 3.18 Å and 8 Se (4 at 3.35 and 4 at 3.48 Å)", "Zn": "4 Se at 2.49 Å [ZnSe₄ tetrahedron, angles 92 to 119°]", "Si": "4 Se at 2.30 Å [SiSe₄ tetrahedron, angles 102 to 113°]", "Se": "1 Si at 2.30 Å, 1 Zn at 2.49 Å (Si–Se–Zn 83°) and 4 Tl (2 at 3.35 and 2 at 3.48 Å)"}, "shortest_distances_of_other_pairs_Å": {"Zn–Si": 3.18}, "lowest_mixture_of_other_formulas": [{"formula": "Tl2SiSe3", "space_group": "P-1", "share_of_atoms": 0.75, "formation_energy_eV_per_atom": -0.548, "structure_is_from": "the Materials Project"}, {"formula": "ZnSe", "space_group": "F-43m", "share_of_atoms": 0.25, "formation_energy_eV_per_atom": -0.828, "structure_is_from": "the Materials Project"}], "energy_above_that_mixture_meV_per_atom": 6}, "notes_on_the_results": {"notes": ["Through its 8 Se, Tl shares faces with 2 Tl, edges with 4 Tl, 2 Zn and 2 Si, and corners with 8 Tl, 4 Zn and 4 Si. Through its 4 Se, Zn shares edges with 4 Tl and 2 Si, and corners with 8 Tl. Through its 4 Se, Si shares edges with 4 Tl and 2 Zn, and corners with 8 Tl.", "The formation energy is relative to hcp Tl, hcp Zn, diamond Si and trigonal Se.", "No moments survive from a start with parallel spins.", "The band gap is indirect, from a point near k = (0, 0, 0.71) to the zone-boundary point k = (1, 0, 0). At their nearest, the two edges' k-points lie 0.29 Å⁻¹ apart. The least direct gap lies at the zone-boundary point k = (1, 0, 0). Here k is in the reciprocal axes of the conventional cell."], "on_the_method": {"known_error": "On compounds with a large volume per atom in our tests, it missed measured formation enthalpies by 0.06 eV per atom and volumes by 1.7% on average. Its competing phases and elements may have used any of our builds. Put on one zero, their energies agreed within 0.13 meV per atom in nine of ten, but about one magnetic run in fifty ended in another state."}}, "run_times": {"relaxation_and_ground_state": ["Our DFT code, r²SCAN+rVV10 single point, 2 runs (8 atoms): 12 s (4×4×4 k-mesh) and 19 s (45 k-points, spin-polarised) on 4 vCPUs (Intel Xeon).", "Our DFT code, r²SCAN+rVV10 relaxation (8 atoms, 45 k-points, 6 steps): 20 s on 4 vCPUs (Intel Xeon).", "Our DFT code, r²SCAN+rVV10 relaxation (8 atoms, 192 k-points, 5 steps): 14 s on 16 vCPUs (Intel Xeon).", "Our DFT code, r²SCAN+rVV10 single point with band energies (8 atoms, 5×5×5 k-mesh, bands at 96 k-points): 15 s on 16 vCPUs (Intel Xeon).", "Our DFT code, r²SCAN+rVV10 single point with band energies, 2 runs (8 atoms, 5×5×5 k-mesh): 9 s (bands at 9 k-points) and 18 s (bands at 23 k-points) on 4 vCPUs (Intel Xeon).", "Our DFT code, r²SCAN+rVV10+SOC single point with band energies, 2 runs (8 atoms, 4×4×4 k-mesh): 5 s (with a search for the band edges over many further k-points) and 12 s (bands at 9 k-points) on 16 vCPUs.", "Together these used 17 vCPU-minutes."]}}